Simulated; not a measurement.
{"formula": "LaNiRh2B", "space_group": "P4/mmm", "property": "optical response and colour of a metal", "method": {"name": "r²SCAN", "program": "dft", "known_error": "In our tests on 21 metals, its reflectance near 633 nm missed the measured one by 4 percentage points in the median, but by 19 to 28 in copper, TiN and AuAl₂, and in an earlier test by 38 in VN."}, "notes": ["The spectrum is that of independent particles, without local fields or spin–orbit coupling. The free electrons' damping isn't calculated, but taken as 0.1 eV. The transitions between bands are smeared by 0.1 eV, and their lifetimes, which would smooth peaks and dips, are left out.", "A reflectance is a flat surface's at normal incidence, and the colour is that of its mirror reflection in daylight. They and ε are means over polarisations. The film is free-standing and has that mean ε, and the sunlight is AM1.5G. The sphere is far smaller than the wavelength, and a value for a range is a mean over photon energy.", "r²SCAN misplaces the f levels of La, so the transitions from or to them are unreliable.", "The lowest plasmon is taken as the first energy at which ε₁ rises through zero with an ε₂ under 2, or under 5 if that zero is sharp. The strongest peak of energy loss can lie far higher. Over 8 eV ε₁ often grazes zero, so the plasmon can be many eV wide, and another zero could have counted. Its energy hasn't been tested against measurement."], "values": {"unscreened_plasma_energy_of_free_electrons_eV": 2.87, "least_unscreened_plasma_energy_over_polarisations_eV": 2.25, "polarisation_of_plasmon_and_onset": "across c", "lowest_plasmon_eV": 13.61, "interband_onset_eV": null, "reflectance_percent": {"450 nm": 48, "550 nm": 55, "633 nm": 58, "650 nm": 57}, "permittivity_at_633_nm": {"ε1": 6.0, "ε2": 30}, "interband_ε2": {"0.5 eV": 4.7, "0.75 eV": 15, "1 eV": 20, "1.25 eV": 21, "1.5 eV": 26, "2 eV": 29, "3 eV": 15, "5 eV": 12}, "colour_CIELAB": {"L*": 79, "a*": 0, "b*": 7, "C*": 7}, "sunlight_absorbed_by_an_opaque_piece_percent": 48, "daylight_through_a_10_nm_film_percent": 19, "width_of_hyperbolic_range_eV": 0.0, "absorption_of_a_small_sphere_in_water_um2_per_um3": {"400 to 700 nm": 12, "700 to 1350 nm": 2.8}, "mean_interband_ε2_from_800_to_2500_nm": 18}, "structure": {"cell": {"a": 4.263, "c": 4.08}, "sites": [["La", "1a", 0, 0, 0], ["Ni", "1c", 0.5, 0.5, 0], ["Rh", "2e", 0, 0.5, 0.5], ["B", "1d", 0.5, 0.5, 0.5]], "relaxed_in": "r²SCAN", "starting_structure": "a calculated one from the Alexandria database"}, "ground_state": {"method": "r²SCAN", "program": "dft", "energy_above_hull_meV_per_atom": 21, "magnetic_order": "none"}, "notes_on_the_results": {"notes": ["The free electrons' plasma energy is 2.87 eV (3.1 across c and 2.3 along c). The plasmon is given for light polarised across c, where the crystal conducts best. That polarisation's ε₁ first rises through zero at 0.51 eV, but with an ε₂ of 12 that is too damped to count as a plasmon. The lowest zero that is sharp, or has little loss, is the plasmon at 13.61 eV.", "Up to 8 eV, the mean ε₂ of the transitions between bands has local peaks of 32 at 1.8 eV and 7.3 at 7.6 eV. For light polarised across c, the ε₂ of the transitions between bands is already over 1 at 0.3 eV, the lowest energy that is looked at, so no onset is given. A clear window, in which it stays under 1 just above the plasmon, is looked for only where the plasmon lies under 5 eV.", "The absorption of a small sphere of it in water has no strong, clear peak between 0.5 and 5 eV, but rises to 41 μm² per μm³ by 5 eV. The sphere's plasmon needs ε₁ near −3.5 and a small ε₂.", "From 4.91 eV to 5.16 eV, ε₁ is negative for one polarisation and positive for another, and that is the widest of several such stretches. But to count as hyperbolic it has to be larger in size than ε₂ in both, and no such range is 0.05 eV wide. Within that stretch it comes nearest at 5.10 eV, where ε is −1.3 + 11i across c and 1.9 + 14i along c."]}, "run_times": {"this_property": ["r²SCAN single point with independent-particle optics (5 atoms, 784 k-points, 51 empty bands, k·p interpolation between the k-points): 11 min on 4 vCPUs (AMD EPYC)."]}}